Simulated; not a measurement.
{"formula": "Cd3O2(SO4)", "space_group": "P-1", "property": "spin–orbit splittings at the band edges", "method": {"name": "r²SCAN with spin–orbit coupling", "program": "dft", "known_error": "In our tests on 11 semiconductors with no atom heavier than tellurium, r²SCAN's split-off energies were typically 5% under the measured ones (in Carrier and Wei, arXiv:cond-mat/0403409), while its gaps are usually too narrow, and its spin splittings have had only one test against measurement (Sakano et al., arXiv:1205.3005)."}, "notes": ["The bands, and so the gap, were made self-consistent with spin–orbit coupling, with no atom moved.", "The crystal has an inversion, which with time reversal keeps every level twofold, so no band's spins are split.", "Coordinates of k are in the reciprocal axes of the conventional cell.", "The remaining notes are on the crystal's structure and ground state.", "The gap of an oxide of Zn, Cd, In or tetravalent Sn in r²SCAN is often half the real one."], "caution": "The crystal's structure or ground state is in some doubt; see the notes after the results.", "structure": {"cell": {"a": 6.984, "b": 6.954, "c": 6.889, "alpha": 61.36, "beta": 90.02, "gamma": 75.17}, "sites": [["Cd", "2i", 0.1542, 0.0429, 0.1408], ["Cd", "2i", 0.2714, 0.5002, 0.1608], ["Cd", "2i", 0.3184, 0.9915, 0.6563], ["S", "2i", 0.2147, 0.5336, 0.6615], ["O", "2i", 0.0963, 0.7672, 0.4915], ["O", "2i", 0.0836, 0.4257, 0.8245], ["O", "2i", 0.1807, 0.865, 0.9506], ["O", "2i", 0.343, 0.136, 0.3023], ["O", "2i", 0.2993, 0.393, 0.5578], ["O", "2i", 0.3795, 0.5479, 0.7869]], "relaxed_in": "r²SCAN", "starting_structure": "a calculated one from the Open Quantum Materials Database"}, "values": {"r²SCAN_gap_without_the_coupling_eV": 2.07, "r²SCAN_gap_with_the_coupling_eV": 2.06, "valence_top_at": "zone-boundary point k = (0, 0.5, 0.5)", "conduction_bottom_at": "Γ", "valence_spin_splitting_meV": 0, "valence_spin_splitting_coefficient_α_eV_Å": 0, "conduction_spin_splitting_meV": 0, "conduction_spin_splitting_coefficient_α_eV_Å": 0}, "ground_state": {"method": "r²SCAN", "program": "dft", "energy_above_hull_meV_per_atom": 0, "magnetic_order": "none"}, "notes_on_the_results": {"notes": ["Without the coupling, neither edge is a threefold level that lies clear of the other bands, so no split-off energy is given.", "The remaining notes are on the crystal's structure and ground state.", "The crystal's relaxation moved far from the starting structure."]}, "run_times": {"this_property": ["r²SCAN+SOC single point with band energies (20 atoms, 48 k-points, with a search for the band edges over many further k-points): 43 s on 16 vCPUs (Intel Xeon)."]}}